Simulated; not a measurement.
{"formula": "BiNiRhO6", "space_group": "P4_2nm", "property": "magnetic ordering temperature, exchange couplings and magnons", "method": {"name": "r²SCAN linear response, with a classical Monte Carlo", "program": "The DFT code and UppASD 6.0.2"}, "notes": ["The spins are turned slightly, with all the electrons free to relax, and the energy is mapped on E = −Σ J e·e over pairs of unit vectors, so a positive J favours parallel spins.", "The magnons are from linear spin-wave theory without anisotropy.", "The response leaves out the U with which the crystal was relaxed.", "The Curie–Weiss temperature is much rougher than an ordering temperature, and can have the wrong sign where couplings compete.", "A coupling's neighbours are the number of such pairs that an atom of its first site has, on average.", "An element's sites are numbered as they come in the structure.", "The values leave out spin–orbit coupling.", "The remaining notes are on the crystal's structure and ground state.", "The magnetic orders were compared without spin–orbit coupling, which is strong on Rh, and can change which is lowest.", "r²SCAN+U can choose the wrong magnetic order, or give one to a crystal that really has none."], "caution": "Some of these results are doubtful; see the notes after them.", "values": {"neel_temperature_K": 95, "mean_field_temperature_K": 170, "curie_weiss_temperature_K": 128, "model_keeps_the_order": true, "magnon_bandwidth_meV": 107, "fastest_magnon_speed_km_per_s": 5.1, "mean_spins_with_what_they_induce_μB": {"Ni": 1.96, "Rh": 1.67}, "chief_couplings": [{"pair": "Ni–Rh", "distance_Å": 3.2, "neighbours": 1, "spins": "parallel", "J_meV": 13.3}, {"pair": "Ni–Rh", "distance_Å": 3.64, "neighbours": 2, "spins": "parallel", "J_meV": 16.1}, {"pair": "Ni–Rh", "distance_Å": 3.64, "neighbours": 2, "spins": "opposed", "J_meV": 4.8}, {"pair": "Ni–Rh", "distance_Å": 5.65, "neighbours": 4, "spins": "opposed", "J_meV": -0.9}, {"pair": "Ni–Ni", "distance_Å": 4.66, "neighbours": 4, "spins": "opposed", "J_meV": -3.5}, {"pair": "Ni–Ni", "distance_Å": 5.78, "neighbours": 4, "spins": "parallel", "J_meV": -2.2}, {"pair": "Ni–Ni", "distance_Å": 5.78, "neighbours": 4, "spins": "opposed", "J_meV": 0.1}, {"pair": "Rh–Rh", "distance_Å": 5.78, "neighbours": 4, "spins": "opposed", "J_meV": -1.5}, {"pair": "Rh–Rh", "distance_Å": 5.78, "neighbours": 4, "spins": "parallel", "J_meV": -0.1}, {"pair": "Rh–Rh", "distance_Å": 6.59, "neighbours": 2, "spins": "parallel", "J_meV": -1.2}, {"pair": "Rh–Rh", "distance_Å": 6.59, "neighbours": 2, "spins": "parallel", "J_meV": -0.6}]}, "structure": {"cell": {"a": 4.659, "c": 9.504}, "sites": [["Bi", "2a", 0, 0, 0], ["Ni", "2a", 0, 0, 0.3312], ["Rh", "2a", 0, 0, 0.6675], ["O", "4c", 0.1818, 0.1818, 0.5024], ["O", "4c", 0.1952, 0.1952, 0.8199], ["O", "4c", 0.207, 0.207, 0.1712]], "relaxed_in": "r²SCAN+U (U = 2.4 eV on Ni)", "starting_structure": "a calculated one from the Alexandria database"}, "ground_state": {"method": "r²SCAN+U", "program": "dft", "energy_above_hull_meV_per_atom": 55, "magnetic_order": "antiferromagnetic"}, "notes_on_the_results": {"notes": ["In this calculation it is an insulator, with a gap of 0.24 eV. That is judged on a k-mesh, between whose points so narrow a gap may close. The moment on O2 (0.16 μB) counts as induced, and not as a spin. Induced moments are by Hirshfeld's partitioning.", "All of one atom's couplings add up to: Ni +43.2, Rh +44.8 meV. In such a sum each counts as positive where it favours this order. The model fades them out between 7 and 14 Å, and each sum is of the faded ones, though the chief couplings are given whole. In the model, parallel spins lie 4.5 meV per spin above this order, with the structure held.", "In the model this order is stable against every small turn, so no spiral, canting or other order lies lower.", "Couplings that oppose this order cancel 31% of those that favour it. The Monte Carlo's figure is sensitive to errors in that share.", "The response is on a k-mesh of 75 points, with a smearing of 0.05 eV.", "Moments on 4d and 5d elements, here Rh, often shrink when they're turned far, which this model leaves out.", "With the same couplings, quantum spins that all had one S would have mean-field and Curie–Weiss temperatures (S + 1)/S times as large as these classical ones. But the model's moments differ in size, and if the real spins do too, no such factor holds.", "For Cr, Mn, Fe and Ni, r²SCAN's couplings are usually too strong (judging by Alaei et al., arXiv:2504.15764). Classical spins order too low, which partly hides that in the temperature.", "The remaining notes are on the crystal's structure and ground state.", "The ground state's band edges weren't searched for again with spin–orbit coupling, so its gap with that may be too wide.", "The crystal has moments on Rh, which has no U, and in our tests on such compounds the gap in r²SCAN+U was typically a third of HSE06's."]}, "run_times": {"this_property": ["r²SCAN single point (36 atoms, 32 k-points, spin-polarised, light settings): 2.0 min on 4 vCPUs (AMD EPYC).", "r²SCAN single point with exchange couplings (36 atoms, 75 k-points, spin-polarised): 6.1 min on 16 vCPUs (Intel Xeon).", "UppASD, classical Heisenberg Monte Carlo temperature scan with the model's ground state and spin waves (8 spins and 852 couplings per cell, supercells of some thousands of spins): 1.9 min on 2 vCPUs (AMD EPYC).", "Together these used 1.8 vCPU-hours."]}}